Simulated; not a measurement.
{"formula": "GaAlAs2", "space_group": "P-4m2", "property": "a dopant's or impurity's charge states, levels and formation energy", "of": {"defect": "Ag on Ga's site"}, "series": ["Guests on Ga's site in GaAlAs2 (P-4m2)", "Ag on Ga's site in different crystals"], "results": {"r²SCAN": {"method": {"name": "r²SCAN supercell at one k-point, searched from several starting structures in PBEsol, corrected for its size, and set against HSE06's band edges, with the energies of the states that are stable or nearly so from a larger supercell of 96 atoms at four k-points", "program": "VASP 6.6.1 for the supercells and the alignment of the band edges, and our DFT code for the host's permittivities, gap in HSE06 and competing phases, with our own scripts for the search, the relaxations and the size correction", "known_error": "As it's run here, against 33 measured levels of 4d and 5d metals on a site (21 in Si or Ge), this method was 0.18 eV off on average, or 14% of the gap (35% at worst), and mostly too high, where guessing mid-gap is 26% off. Any that it didn't find in the gap (5) count as at its edge. That passed our mark. The tests of the method as it's run here weren't blind: the calculation, and our rules for which values count, were refined after results on those cases had been seen, though nothing was fitted to them. Formation energies were checked only for 8 interstitial 3d metals in Si, and were 0.43 eV (16%) from measured ones on average, and mostly too low.", "formation_energies": "They are VASP's, all raised by 0.01 eV, which is our DFT code's difference from it on single points at a charge of −2, each with its own elements. That is because VASP's PAW files here are lighter."}, "values": {"host_band_gap_in_HSE06_eV": 1.85, "stable_charges": [0, -1, -2], "further_charges_may_be_stable": true, "transition_levels": [{"charges": "0/-1", "above_valence_band_eV": 0.33, "below_conduction_band_eV": 1.52}, {"charges": "-1/-2", "above_valence_band_eV": 0.89, "below_conduction_band_eV": 0.95}], "formation_energy_with_fermi_level_at_valence_band_top_eV": {"0": 2.05, "-1": 2.38, "-2": 3.27}, "formation_energy_with_fermi_level_in_mid_gap_eV": 1.43, "growth_for_these_energies": {"favours_the_defect": "most", "chemical_potentials_from_elements_at_0_K_eV": {"Ag": 0.0, "Ga": -0.9}, "in_equilibrium_with": ["elemental Ag", "elemental As", "solid GaAs from the Materials Project"]}, "unpaired_electrons": {"0": 2, "-1": 1, "-2": 0}, "capture_of_a_carrier": {"check_of_the_relaxation_energy": {"method": "r²SCAN in VASP, on its own structures, corrected for each cell's size", "in_the_first_supercell_at_one_k_point_eV": 0.13, "in_96_atoms_with_four_k_points_eV": 0.11}, "charge_before": -1, "captures": "electron", "zero_phonon_line_eV": 0.95, "relaxation_energy_eV": 0.13, "mean_phonon_energy_meV": 31, "huang_rhys_factor": 4.3, "classical_barrier_to_nonradiative_capture_eV": 1.26, "emission_peak_if_radiative_eV": 0.82, "emission_width_at_300_K_eV": 0.21}}, "bader_charges": {"method": "Bader's partition of r²SCAN's density in our DFT code, on VASP's structures and spins, in units of e. They are usually much smaller than formal charges.", "by_the_cell's_charge": {"0": {"guest": 0.12, "atom_that_it_replaces": 0.79, "nearest_neighbours": [{"element": "As", "count": 4, "mean_charge": -1.33, "in_the_perfect_crystal": -1.45}]}, "−1": {"guest": 0.09, "atom_that_it_replaces": 0.79, "nearest_neighbours": [{"element": "As", "count": 4, "mean_charge": -1.42, "in_the_perfect_crystal": -1.45}]}, "−2": {"guest": 0.06, "atom_that_it_replaces": 0.79, "nearest_neighbours": [{"element": "As", "count": 4, "mean_charge": -1.51, "in_the_perfect_crystal": -1.45}]}}}, "second_code": {"method": "Our DFT code repeated the stable states in r²SCAN as single points on VASP's structures and spins, with its own PAW files and its own energies of the elements. It then searched each for a lower electronic state, with the spin free and the atoms held. The structures, the band edges, any change in a larger supercell and any hydrogen-like estimate are taken from the first calculation, so those aren't checked.", "levels_above_valence_band": {"(0/−1)": {"VASP_eV": 0.33, "dft_eV": 0.33, "difference_as_percent_of_the_gap": 0.0}, "(−1/−2)": {"VASP_eV": 0.89, "dft_eV": 0.89, "difference_as_percent_of_the_gap": -0.2}}, "formation_energy_from_the_elements_in_mid_gap": {"VASP_eV": 2.32, "dft_eV": 2.33, "difference_as_percent": 0.4}, "search_by_charge": {"0": "It found no state more than 0.05 eV lower.", "−1": "It found no state more than 0.05 eV lower.", "−2": "It found no state more than 0.05 eV lower."}}}, "HSE06": {"method": {"name": "HSE06 supercell at one k-point, with the atoms relaxed from where r²SCAN left them after a search in PBEsol, and corrected for its size, with r²SCAN's changes of energy in a larger supercell of 96 atoms at four k-points", "program": "Our DFT code, after the semilocal runs in VASP 6.6.1, with our own scripts for the search, the relaxations and the size correction", "known_error": "As it's run here, against 33 measured levels of 4d and 5d metals on a site (21 in Si or Ge), this method was 0.12 eV off on average, or 10% of the gap (32% at worst), and mostly too high, where guessing mid-gap is 26% off. Any that it didn't find in the gap (6) count as at its edge. That passed our mark. The tests of the method as it's run here weren't blind: the calculation, and our rules for which values count, were refined after results on those cases had been seen, though nothing was fitted to them."}, "values": {"host_band_gap_eV": 1.85, "stable_charges": [1, 0, -1, -2], "transition_levels": [{"charges": "+1/0", "above_valence_band_eV": 0.01, "below_conduction_band_eV": 1.83}, {"charges": "0/-1", "above_valence_band_eV": 0.45, "below_conduction_band_eV": 1.39}, {"charges": "-1/-2", "above_valence_band_eV": 0.81, "below_conduction_band_eV": 1.04}], "capture_of_a_carrier": {"check_of_the_relaxation_energy": {"method": "r²SCAN in VASP, on its own structures, corrected for each cell's size", "in_the_first_supercell_at_one_k_point_eV": 0.13, "in_96_atoms_with_four_k_points_eV": 0.11}, "charge_before": -1, "captures": "electron", "zero_phonon_line_eV": 1.04, "relaxation_energy_eV": 0.13, "mean_phonon_energy_meV": 32, "huang_rhys_factor": 4.1, "classical_barrier_to_nonradiative_capture_eV": 1.57, "emission_peak_if_radiative_eV": 0.91, "emission_width_at_300_K_eV": 0.21}}}, "DD-RSH-CAM": {"method": {"name": "DD-RSH-CAM supercell at one k-point, with the atoms relaxed from where r²SCAN left them after a search in PBEsol, and corrected for its size, with r²SCAN's changes of energy in a larger supercell of 96 atoms at four k-points", "program": "Our DFT code, after the semilocal runs in VASP 6.6.1, with our own scripts for the search, the relaxations and the size correction", "known_error": "As it's run here, against 31 measured levels of 4d and 5d metals on a site (21 in Si or Ge), this method was 0.17 eV off on average, or 13% of the gap (32% at worst), and mostly too high, where guessing mid-gap is 25% off. Any that it didn't find in the gap (6) count as at its edge. That passed our mark. It gave no value for 2 more. The tests of the method as it's run here weren't blind: the calculation, and our rules for which values count, were refined after results on those cases had been seen, though nothing was fitted to them."}, "values": {"host_band_gap_eV": 2.01, "stable_charges": [1, 0, -1, -2], "transition_levels": [{"charges": "+1/0", "above_valence_band_eV": 0.09, "below_conduction_band_eV": 1.92}, {"charges": "0/-1", "above_valence_band_eV": 0.52, "below_conduction_band_eV": 1.5}, {"charges": "-1/-2", "above_valence_band_eV": 0.87, "below_conduction_band_eV": 1.15}], "capture_of_a_carrier": {"check_of_the_relaxation_energy": {"method": "r²SCAN in VASP, on its own structures, corrected for each cell's size", "in_the_first_supercell_at_one_k_point_eV": 0.13, "in_96_atoms_with_four_k_points_eV": 0.11}, "charge_before": -1, "captures": "electron", "zero_phonon_line_eV": 1.15, "relaxation_energy_eV": 0.14, "mean_phonon_energy_meV": 32, "huang_rhys_factor": 4.3, "classical_barrier_to_nonradiative_capture_eV": 1.9, "emission_peak_if_radiative_eV": 1.01, "emission_width_at_300_K_eV": 0.21}}}}, "agreement": "The functionals r²SCAN, HSE06 and DD-RSH-CAM agree that this defect can turn negative (an acceptor level), but not on whether it can also turn positive (a donor level): in r²SCAN it is stable at a charge of 0, −1 and −2; in HSE06 and DD-RSH-CAM at +1, 0, −1 and −2. A level counts here however deep it is, and needn't dope the crystal. In r²SCAN a state at a disputed charge isn't counted, so that difference may not be real. Further charges may be stable in r²SCAN. Of the levels that can be compared, (0/−1) differs most: r²SCAN, HSE06 and DD-RSH-CAM put it 18%, 24% and 26% of the way up their gaps, and differ by 8% of the gap. These results aren't independent: the hybrids start from r²SCAN's structures and spins, or from each other's, and try no other charge, and r²SCAN takes HSE06's band edges.", "formation_energy_from_the_elements_in_mid_gap": {"about": "The guest comes from its element at 0 K, and any atom that it replaces returns to its own, so no compound limits their chemical potentials. The Fermi level is in the middle of HSE06's gap, and each method has its own lowest charge there. The elements have r²SCAN's structures and magnetic orders in each method, but for weak moments and moves worth under 0.05 eV, and any change that r²SCAN found in a larger supercell is added in each. Unless it's noted otherwise, the r²SCAN and rev-vdW-DF2 values are VASP's, shifted by our DFT code's difference from it on single points in r²SCAN. The HSE06 value comes from the same code and supercells as its levels, with no dispersion forces. The rev-vdW-DF2 value comes from single points in VASP on r²SCAN's structures and spins, at each charge within 0.5 eV of the lowest in r²SCAN. HSE06's and rev-vdW-DF2's formation energies haven't been checked against measurements. The charge in mid-gap is −2 in r²SCAN, −2 in HSE06, −1 in rev-vdW-DF2.", "r²SCAN": {"program": "VASP, shifted towards our DFT code", "charge": -2, "energy_eV": 2.33}, "HSE06": {"program": "our DFT code", "charge": -2, "energy_eV": 2.36, "by_charge_with_fermi_level_at_valence_band_top_eV": {"+1": 2.93, "0": 2.94, "−1": 3.4, "−2": 4.2}}, "rev-vdW-DF2": {"program": "VASP, shifted towards our DFT code", "charge": -1, "energy_eV": 2.16}, "agreement": {"on_the_sign": "they agree", "spread_eV": 0.2, "spread_as_percent_of_the_mean_size": 9}}, "explaining_quantities": {"about": "These are for the first supercell, and the charges that came out stable, except those whose energy is only an estimate. Each functional relaxes from the last one's structure, and stops once it's predicted to gain under 8 meV more (16 in r²SCAN, after its first step), so distances may be a few hundredths of an Å off its own minimum, or still the last one's. One k-point can split bonds that should be equal, by as much as 6% for a soft centre in a narrow gap, and so a splitting of that size doesn't show a real distortion. A guest's move off its site may be false too. Orbitals are Kohn–Sham ones at the supercell's one k-point, which misses the band edges, and count from that functional's own valence-band top with no correction for the cell's charge, so they aren't transition levels. The nearest atoms needn't all be bonded.", "host_band_edges_on_r²SCAN's_structure_with_the_mean_potentials_aligned": {"r²SCAN": {"valence_band_top_eV": 0.0, "conduction_band_bottom_eV": 1.45}, "HSE06": {"valence_band_top_eV": -0.2, "conduction_band_bottom_eV": 1.65}}, "host_static_permittivity_in_r²SCAN_principal_values": [11.8, 11.8, 11.8], "r²SCAN": {"moments_and_shares": "within VASP's atomic spheres", "nearest_atoms_of_the_replaced_atom_Å": {"As": [2.46, 2.46, 2.46, 2.46]}, "by_charge": {"0": {"nearest_atoms_Å": {"As": [2.53, 2.55, 2.57, 2.57]}, "guest_off_its_site_Å": 0.02, "largest_move_of_a_host_atom_Å": 0.11, "the_cell's_moment_μB": 2, "moment_on_the_guest_μB": 0.2, "highest_filled_orbital": {"eV": 0.09, "percent_on_the_guest": 12}, "lowest_empty_orbital": {"eV": 0.19, "percent_on_the_guest": 21}}, "-1": {"nearest_atoms_Å": {"As": [2.54, 2.54, 2.55, 2.56]}, "guest_off_its_site_Å": 0.01, "largest_move_of_a_host_atom_Å": 0.12, "the_cell's_moment_μB": 1, "moment_on_the_guest_μB": 0.11, "highest_filled_orbital": {"eV": 0.24, "percent_on_the_guest": 16}, "lowest_empty_orbital": {"eV": 0.53, "percent_on_the_guest": 20}}, "-2": {"nearest_atoms_Å": {"As": [2.53, 2.54, 2.54, 2.55]}, "guest_off_its_site_Å": 0.02, "largest_move_of_a_host_atom_Å": 0.1, "the_cell's_moment_μB": 0, "highest_filled_orbital": {"eV": 0.52, "percent_on_the_guest": 23}, "lowest_empty_orbital": {"eV": 2.24, "percent_on_the_guest": 1}}}}, "HSE06": {"moments_and_shares": "Hirshfeld's and Voronoi's, in our DFT code", "nearest_atoms_of_the_replaced_atom_Å": {"As": [2.46, 2.46, 2.46, 2.46]}, "by_charge": {"+1": {"nearest_atoms_Å": {"As": [2.57, 2.58, 2.58, 2.59]}, "guest_off_its_site_Å": 0.04, "largest_move_of_a_host_atom_Å": 0.14, "the_cell's_moment_μB": 3, "moment_on_the_guest_μB": 0.38, "highest_filled_orbital": {"eV": -0.07, "percent_on_the_guest": 5}, "lowest_empty_orbital": {"eV": 0.34, "percent_on_the_guest": 14}}, "0": {"nearest_atoms_Å": {"As": [2.53, 2.55, 2.58, 2.58]}, "guest_off_its_site_Å": 0.03, "largest_move_of_a_host_atom_Å": 0.11, "the_cell's_moment_μB": 2, "moment_on_the_guest_μB": 0.26, "highest_filled_orbital": {"eV": 0.02, "percent_on_the_guest": 6}, "lowest_empty_orbital": {"eV": 0.48, "percent_on_the_guest": 14}}, "-1": {"no_atom_moved_in_this_functional": true, "nearest_atoms_Å": {"As": [2.54, 2.54, 2.55, 2.56]}, "guest_off_its_site_Å": 0.01, "largest_move_of_a_host_atom_Å": 0.12, "the_cell's_moment_μB": 1, "moment_on_the_guest_μB": 0.14, "highest_filled_orbital": {"eV": 0.16, "percent_on_the_guest": 9}, "lowest_empty_orbital": {"eV": 0.81, "percent_on_the_guest": 14}}, "-2": {"no_atom_moved_in_this_functional": true, "nearest_atoms_Å": {"As": [2.53, 2.54, 2.54, 2.55]}, "guest_off_its_site_Å": 0.02, "largest_move_of_a_host_atom_Å": 0.1, "the_cell's_moment_μB": 0, "highest_filled_orbital": {"eV": 0.44, "percent_on_the_guest": 13}, "lowest_empty_orbital": {"eV": 2.59, "percent_on_the_guest": 1}}}}, "DD-RSH-CAM": {"moments_and_shares": "Hirshfeld's and Voronoi's, in our DFT code", "nearest_atoms_of_the_replaced_atom_Å": {"As": [2.46, 2.46, 2.47, 2.47]}, "by_charge": {"+1": {"nearest_atoms_Å": {"As": [2.58, 2.58, 2.59, 2.59]}, "guest_off_its_site_Å": 0.04, "largest_move_of_a_host_atom_Å": 0.14, "the_cell's_moment_μB": 3, "moment_on_the_guest_μB": 0.35, "highest_filled_orbital": {"eV": -0.06, "percent_on_the_guest": 5}, "lowest_empty_orbital": {"eV": 0.47, "percent_on_the_guest": 12}}, "0": {"nearest_atoms_Å": {"As": [2.53, 2.56, 2.58, 2.59]}, "guest_off_its_site_Å": 0.02, "largest_move_of_a_host_atom_Å": 0.12, "the_cell's_moment_μB": 2, "moment_on_the_guest_μB": 0.24, "highest_filled_orbital": {"eV": 0.02, "percent_on_the_guest": 6}, "lowest_empty_orbital": {"eV": 0.6, "percent_on_the_guest": 12}}, "-1": {"nearest_atoms_Å": {"As": [2.54, 2.54, 2.56, 2.57]}, "guest_off_its_site_Å": 0.0, "largest_move_of_a_host_atom_Å": 0.13, "the_cell's_moment_μB": 1, "moment_on_the_guest_μB": 0.12, "highest_filled_orbital": {"eV": 0.16, "percent_on_the_guest": 8}, "lowest_empty_orbital": {"eV": 0.93, "percent_on_the_guest": 12}}, "-2": {"nearest_atoms_Å": {"As": [2.54, 2.54, 2.55, 2.55]}, "guest_off_its_site_Å": 0.03, "largest_move_of_a_host_atom_Å": 0.1, "the_cell's_moment_μB": 0, "highest_filled_orbital": {"eV": 0.42, "percent_on_the_guest": 11}, "lowest_empty_orbital": {"eV": 2.66, "percent_on_the_guest": 1}}}}}, "structure": {"host": {"relaxed_in": "r²SCAN", "relaxed_by": "our DFT code", "cell": {"a": 4.014, "c": 5.669}, "sites": [["Ga", "1a", 0, 0, 0], ["Al", "1c", 0.5, 0.5, 0.5], ["As", "2g", 0, 0.5, 0.2507]], "starting_structure": "an ordered model of a disordered alloy, made by putting other elements into a structure from the Materials Project or the Crystallography Open Database and relaxing it with the learned potential PET-OMat"}, "defect_in_r²SCAN": {"supercell_vectors_Å": [[-4.014, -8.028, -5.669], [4.014, -8.028, 5.669], [-8.028, 4.014, 5.669]], "the_16_nearest_atoms_from_the_guest_by_charge_Å": {"0": [["As", -2.1, 0.01, -1.42], ["As", 2.12, 0.0, -1.42], ["As", 0.02, 2.09, 1.5], ["As", 0.02, -2.09, 1.49], ["Al", -2.02, -1.98, -2.81], ["Al", 2.02, 2.0, -2.81], ["Al", 2.02, -2.0, -2.81], ["Al", -2.03, 2.0, -2.82], ["Ga", 0.02, -4.02, 0.0], ["Al", -2.01, -2.0, 2.85], ["Al", -2.01, 2.01, 2.84], ["Ga", -0.01, 4.02, 0.01], ["Al", 2.03, -2.01, 2.86], ["Al", 2.03, 2.03, 2.86], ["Ga", -4.06, 0.0, -0.03], ["Ga", 4.06, 0.0, 0.01]], "-1": [["As", -2.07, -0.01, -1.46], ["As", 2.07, 0.01, -1.46], ["As", 0.0, -2.04, 1.54], ["As", 0.0, 2.05, 1.53], ["Ga", 0.0, -3.95, 0.02], ["Ga", -0.02, 3.96, 0.0], ["Al", 2.04, -1.97, -2.84], ["Ga", 4.02, 0.02, -0.03], ["Al", 2.03, 1.98, -2.84], ["Al", -2.05, 1.97, -2.84], ["Al", -2.04, -1.98, -2.85], ["Ga", -4.02, 0.0, -0.06], ["Al", -2.02, 2.03, 2.86], ["Al", 2.01, -2.03, 2.86], ["Al", -2.02, -2.02, 2.87], ["Al", 2.02, 2.04, 2.86]], "-2": [["As", -2.07, -0.02, -1.46], ["As", 2.07, 0.0, -1.47], ["As", 0.0, 2.06, 1.5], ["As", -0.01, -2.06, 1.5], ["Ga", -0.01, -3.98, 0.08], ["Ga", -0.03, 3.98, 0.07], ["Ga", 4.0, 0.02, -0.01], ["Al", 2.02, 1.98, -2.82], ["Al", 2.03, -1.98, -2.82], ["Al", -2.06, 1.96, -2.81], ["Al", -2.06, -1.98, -2.81], ["Ga", -4.01, 0.0, -0.04], ["Al", -1.98, 2.05, 2.85], ["Al", 1.96, -2.05, 2.86], ["Al", -1.99, -2.04, 2.86], ["Al", 1.97, 2.06, 2.87]]}}}, "notes": {"on all the methods": ["Charges from +2 to −4 were calculated, in a supercell of 48 atoms whose images lie 10.6 Å apart. There, at one mean-value k-point, away from Γ, VASP relaxed 68 defect structures with PBEsol, and then, with r²SCAN, the best at each charge that the defect held. A relaxation stops, often at its first step in the second functional, once it is predicted to gain under 4 meV more in the first or 8 meV in the second (16 after its first step), and that gain is counted. One that runs out of steps may have up to 50 meV left. The size correction (after Kumagai and Oba) uses a static permittivity of 11.8. Of the structures in PBEsol, 44 began from random distortions, at charges of +2, +1, 0, −1 and −2. Where PBEsol left other forms near the best there, the lowest few were relaxed in r²SCAN too. That stage found no clearly lower state that is counted.", "Only the nearest neighbours are listed, so longer bonds may be left out.", "Every value leaves out spin–orbit coupling, which in r²SCAN narrows the host's gap by 0.10 eV (7%).", "The host was relaxed with its symmetry kept. On a coarser k-mesh that both codes took, VASP's gap with the supercell's PAW files differs from our DFT code's in HSE06 by −0.003 eV (−0.2%), and in DD-RSH-CAM by −0.003 eV (−0.2%).", "DD-RSH-CAM's share of exact exchange comes from the electronic permittivity in r²SCAN, and wasn't made self-consistent. Fitted to the screening in the random-phase approximation on r²SCAN's bands, its inverse range is 1.20 Å⁻¹.", "The search can still miss a lower structure. In 91 settled defects of a random sample, twelve further random starting structures at each charge that they held lowered the least energy at some Fermi level by over 0.1 eV in 11, in r²SCAN's first supercell. The median of those falls was 0.4 eV (17% of the gap), and the largest 1.9 eV. Counting unstable charges too, 27 of 424 states fell by over 0.1 eV. This record's values include no such further random structures.", "To scale any error here, 0.1 eV is 5.4% of this crystal's gap in HSE06. The tests and other runs of ours that the methods' notes cite mostly used earlier builds of the programs."], "on r²SCAN": ["Aligned by the mean electrostatic potential, HSE06's valence-band top lies 0.20 eV below r²SCAN's, and its conduction-band bottom 0.19 eV above r²SCAN's, whose gap is 1.45 eV with the supercell's settings. Unless it is said below, a deep level stays put while those edges move, so its depth changes by that edge's shift.", "With r²SCAN, VASP also relaxed the states that are stable or nearly so in a larger supercell, of 96 atoms whose images lie 13.9 Å apart, and corrected them likewise. That changed their energies by +0.09 eV at 0, +0.14 eV at −1 and −0.05 eV at −2. In that cell they and the perfect crystal were last relaxed with four k-points in place of one, which by itself changed their energies by up to 0.06 eV, except that a state with a trapped or a widely spread carrier kept one, and takes that change from a state without it. The results include those changes, while the structures and the relaxation that follows a capture are the first cell's. Any other charge takes the change of the nearest one that was repeated. Counting from the valence-band top, the first cell alone gave (0/−1) at 0.28 eV; (−1/−2) at 1.08 eV. A still larger cell might move (−1/−2) and the formation energy by up to as much again, either way.", "At a charge of 0 the hole has a wide orbital made of the band's own states, so that hole's energy is counted from the valence-band top, and moves with it from r²SCAN to HSE06.", "At a charge of −2, it has 4 As at 2.54 Å, where Ga had 4 As at 2.46 Å. At a charge of −1, with one unpaired electron and 56% of the atoms' spin on two As and one Ag, it has 4 As at 2.55 Å, where Ga had 4 As at 2.46 Å. At a charge of 0, with two unpaired electrons and 56% of the atoms' spin on one Ag and three As, it has 4 As at 2.53 to 2.57 Å, where Ga had 4 As at 2.46 Å.", "These energies put the crystal 4 meV per atom above its competing phases of other formulas, which is within the functional's error, so it is taken as level with them, which narrows the chemical potentials' range or fixes them.", "At a charge of −1 the defect can capture an electron from the conduction-band bottom, which frees 0.95 eV. The atoms then move, by 1.3 amu^½ Å in mass-weighted distance, and give 0.13 eV to phonons, so the emission peaks at 0.82 eV. Of that relaxation, 0.04 eV is the correction for the cell's size, mostly for the ions' polarisation beyond it. The motion and its forces are only those within the cell. By the forces that set off that motion, the phonons' mean energy is 31 meV, and so the Huang–Rhys factor is 4.3. That makes the band 0.15 eV wide at half its height in the cold, and 0.21 eV at 300 K. The two states' parabolas cross 1.3 eV up, which is the classical barrier to capture without light. Any error in HSE06's gap passes into these energies. Stiff modes rule the phonons' mean energy, so the Huang–Rhys factor is a lower bound. This isn't the light of a transition within Ag's own d or f shells, which wasn't calculated. In our tests of an earlier version of this method in GaN, emission peaks were 0.15 to 0.9 eV too low, or 4 to 26% of its gap.", "Where Ag has a partly filled d or f shell, its levels are less sure, since r²SCAN misplaces such a shell.", "These further numbers aren't settled. A state at a charge of +1 isn't counted, since a carrier is too loosely held for this method to be trusted on its energy. If it is counted, then by r²SCAN's own states, at +2, +1, 0, −1 and −2, (+1/0) lies 0.07 eV above the valence-band top. A carrier in a wide orbital is counted from its band edge there, and moves with it from r²SCAN to HSE06. The energy of a hole in a wide orbital depends on the cell. At its one k-point, the perfect crystal's highest filled level lies 0.13 eV below the valence-band top. At a charge of −1 the search for a trapped hole found one that is bound by 1.14 eV, but only 23% of it lies on its leading atom. The distortion that traps the hole costs 0.13 eV, so that its light would peak at 0.58 eV.", "With the Fermi level at the valence-band top, the formation energy is 2.43 eV at a charge of +2. By these runs that charge is never stable, and in a larger cell the defect may not keep it.", "With the Fermi level less than 0.21 eV below the conduction-band bottom its energy is below zero, so it would form until it had pushed the Fermi level back.", "The chemical potentials rest on energies at 0 K in r²SCAN, by our DFT code, of the elements, the host and any competing phases, each relaxed within its symmetry and searched for lower magnetic states in small cells. Those phases were picked from lists of known and predicted crystals by earlier calculations and learned potentials' estimates, so one may have been missed. Unmeasured cells that seem to be only the host with a little of the guest weren't counted."], "on HSE06": ["Our DFT code then relaxed the perfect cell and eight of the defect's structures in HSE06, on the same lattice. The perfect cell's atoms hardly moved. The valence-band top and the gap of 1.85 eV are HSE06's by our DFT code for the crystal's own cell, whose atoms were relaxed likewise, but on a k-mesh and with its symmetry kept. That hardly changed the gap.", "At each structure's end our DFT code searched for a lower electronic state, with the net spin free. The atoms were held in that search, so it can miss a state that is lower only once they have moved. For the states that count it found none more than 0.03 eV lower.", "With r²SCAN, VASP also relaxed the states that are stable or nearly so in a larger supercell, of 96 atoms whose images lie 13.9 Å apart, and corrected them likewise. That changed their energies by +0.09 eV at 0, +0.14 eV at −1 and −0.05 eV at −2. In that cell they and the perfect crystal were last relaxed with four k-points in place of one, which by itself changed their energies by up to 0.06 eV, except that a state with a trapped or a widely spread carrier kept one, and takes that change from a state without it. HSE06 wasn't run in that cell, and its energies at those charges are given the same changes. A still larger cell might move a level by up to as much again, either way. Any other charge takes the change of the nearest one that was repeated.", "As the Fermi level rises through the gap, the defect's charge goes from +1 to 0, then −1, then −2. (+1/0) lies 0.01 eV above the valence-band top and 1.83 eV below the conduction-band bottom. (0/−1) lies 0.45 eV above the valence-band top and 1.39 eV below the conduction-band bottom. (−1/−2) lies 0.81 eV above the valence-band top and 1.04 eV below the conduction-band bottom.", "Counting from the valence-band top, the study from r²SCAN's energies, in the same gap, has (0/−1) at 0.33 eV; (−1/−2) at 0.89 eV.", "At a charge of −2, it has 4 As at 2.54 Å, where Ga had 4 As at 2.46 Å. At a charge of −1, with one unpaired electron and 55% of the atoms' spin on two As and one Ag, it has 4 As at 2.55 Å, where Ga had 4 As at 2.46 Å. At a charge of 0, with two unpaired electrons and 55% of the atoms' spin on three As and one Ag, it has 4 As at 2.53 to 2.58 Å, where Ga had 4 As at 2.46 Å. At a charge of +1, with three unpaired electrons and 61% of the atoms' spin on four As and one Ag, it has 4 As at 2.58 Å, where Ga had 4 As at 2.46 Å.", "The defect's own relaxation in HSE06 gained 0.01 eV at +2, 0.01 eV at +1, 0.01 eV at 0, 0.00 eV at −1 and 0.00 eV at −2.", "At a charge of −1 the defect can capture an electron from the conduction-band bottom, which frees 1.04 eV. The atoms then move, by 1.3 amu^½ Å in mass-weighted distance, and give 0.13 eV to phonons, so the emission peaks at 0.91 eV. Of that relaxation, 0.04 eV is the correction for the cell's size, mostly for the ions' polarisation beyond it. The motion and its forces are only those within the cell. By the forces that set off that motion, the phonons' mean energy is 32 meV, and so the Huang–Rhys factor is 4.1. That makes the band 0.15 eV wide at half its height in the cold, and 0.21 eV at 300 K. The two states' parabolas cross 1.6 eV up, which is the classical barrier to capture without light. Any error in HSE06's gap passes into these energies. Stiff modes rule the phonons' mean energy, so the Huang–Rhys factor is a lower bound. This isn't the light of a transition within Ag's own d or f shells, which wasn't calculated. This hybrid's light, as it's calculated here, wasn't checked against measurement.", "Where Ag has a partly filled d or f shell, its levels are less sure, since its starting structures and spins come from semilocal functionals, and a hybrid too can misplace such a shell.", "These further numbers aren't settled. Another state at a charge of +1 isn't counted, since a carrier is held only weakly or loosely, and a distortion that wasn't calculated might trap it. Another state at a charge of 0 isn't counted, since a carrier has a wide orbital, which in so small a cell gains too much by exchange with itself. If they are counted, then by HSE06's own states, at +2, +1, 0, −1 and −2, (+1/0) lies 0.08 eV above the valence-band top, and (0/−1) lies 0.49 eV above the valence-band top. The energy of a hole in a wide orbital depends on the cell. At its one k-point, the perfect crystal's highest filled level lies 0.17 eV below the valence-band top, and the hole gains up to 0.12 eV by exchange with itself.", "The level (+1/0) lies so near the valence-band top that the charge +1 may not be stable.", "The search can miss holes that are trapped on separate anions, and the hybrid was given a further start for them only where its notes say so, on one choice of atoms. So a state with several holes may lie lower than any here, by some tenths of an eV or more, which would move or add levels on the valence band's side."], "on DD-RSH-CAM": ["Our DFT code then relaxed the perfect cell and eight of the defect's structures in DD-RSH-CAM, on the same lattice. The perfect cell's atoms moved by up to 0.01 Å, which gained 0.01 eV, and the defect's structures were given the same moves beforehand. The valence-band top and the gap of 2.01 eV are DD-RSH-CAM's by our DFT code for the crystal's own cell, whose atoms were relaxed likewise, but on a k-mesh and with its symmetry kept. That narrowed the gap by 0.01 eV. DD-RSH-CAM's share of exact exchange falls from 100% at short range to 10% at long range, which is the inverse of the crystal's electronic permittivity, and is half way between at 0.4 Å.", "At each structure's end our DFT code searched for a lower electronic state, with the net spin free. The atoms were held in that search, so it can miss a state that is lower only once they have moved. For the states that count it found none more than 0.03 eV lower.", "With r²SCAN, VASP also relaxed the states that are stable or nearly so in a larger supercell, of 96 atoms whose images lie 13.9 Å apart, and corrected them likewise. That changed their energies by +0.09 eV at 0, +0.14 eV at −1 and −0.05 eV at −2. In that cell they and the perfect crystal were last relaxed with four k-points in place of one, which by itself changed their energies by up to 0.06 eV, except that a state with a trapped or a widely spread carrier kept one, and takes that change from a state without it. DD-RSH-CAM wasn't run in that cell, and its energies at those charges are given the same changes. A still larger cell might move a level by up to as much again, either way. Any other charge takes the change of the nearest one that was repeated.", "As the Fermi level rises through the gap, the defect's charge goes from +1 to 0, then −1, then −2. (+1/0) lies 0.09 eV above the valence-band top and 1.92 eV below the conduction-band bottom. (0/−1) lies 0.52 eV above the valence-band top and 1.50 eV below the conduction-band bottom. (−1/−2) lies 0.87 eV above the valence-band top and 1.15 eV below the conduction-band bottom.", "Counting from the valence-band top, the study from r²SCAN's energies, in HSE06's gap of 1.8 eV, has (0/−1) at 0.33 eV; (−1/−2) at 0.89 eV. That puts (0/−1) 1.52 eV and (−1/−2) 0.95 eV below HSE06's conduction-band bottom.", "At a charge of −2, it has 4 As at 2.54 Å, where Ga had 4 As at 2.46 Å. At a charge of −1, with one unpaired electron and 55% of the atoms' spin on two As and one Ag, it has 4 As at 2.54 to 2.57 Å, where Ga had 4 As at 2.46 Å. At a charge of 0, with two unpaired electrons and 54% of the atoms' spin on three As and one Ag, it has 4 As at 2.53 to 2.59 Å, where Ga had 4 As at 2.46 Å. At a charge of +1, with three unpaired electrons and 61% of the atoms' spin on four As and one Ag, it has 4 As at 2.59 Å, where Ga had 4 As at 2.46 Å.", "The defect's own relaxation in DD-RSH-CAM gained 0.01 eV at +2, 0.01 eV at +1, 0.01 eV at 0, 0.00 eV at −1 and 0.00 eV at −2.", "At a charge of −1 the defect can capture an electron from the conduction-band bottom, which frees 1.15 eV. The atoms then move, by 1.5 amu^½ Å in mass-weighted distance, and give 0.14 eV to phonons, so the emission peaks at 1.01 eV. Of that relaxation, 0.04 eV is the correction for the cell's size, mostly for the ions' polarisation beyond it. The motion and its forces are only those within the cell. By the forces that set off that motion, the phonons' mean energy is 32 meV, and so the Huang–Rhys factor is 4.3. That makes the band 0.15 eV wide at half its height in the cold, and 0.21 eV at 300 K. The two states' parabolas cross 1.9 eV up, which is the classical barrier to capture without light. Any error in DD-RSH-CAM's gap passes into these energies. Stiff modes rule the phonons' mean energy, so the Huang–Rhys factor is a lower bound. This isn't the light of a transition within Ag's own d or f shells, which wasn't calculated. This hybrid's light, as it's calculated here, wasn't checked against measurement.", "Where Ag has a partly filled d or f shell, its levels are less sure, since its starting structures and spins come from semilocal functionals, and a hybrid too can misplace such a shell.", "These further numbers aren't settled. Another state at a charge of +1 isn't counted, since a carrier is held only weakly or loosely, and a distortion that wasn't calculated might trap it. Another state at a charge of 0 isn't counted, since a carrier has a wide orbital, which in so small a cell gains too much by exchange with itself. If they are counted, then by DD-RSH-CAM's own states, at +2, +1, 0, −1 and −2, (+1/0) lies 0.16 eV above the valence-band top, and (0/−1) lies 0.56 eV above the valence-band top. The energy of a hole in a wide orbital depends on the cell. At its one k-point, the perfect crystal's highest filled level lies 0.17 eV below the valence-band top, and the hole gains up to 0.19 eV by exchange with itself.", "The level (+1/0) lies so near the valence-band top that the charge +1 may not be stable.", "The search can miss holes that are trapped on separate anions, and the hybrid was given a further start for them only where its notes say so, on one choice of atoms. So a state with several holes may lie lower than any here, by some tenths of an eV or more, which would move or add levels on the valence band's side."]}, "run_times": ["HSE06 single point, with a search for lower states, in our DFT code (48 atoms): 12 s on one H200.", "HSE06 relaxation, with a search for lower states, in our DFT code (48 atoms): 17 s on one H200.", "HSE06 band edges of the host in our DFT code, 2 runs (4 atoms): 5 to 9 s each on 16 vCPUs (AMD EPYC).", "HSE06 relaxation of the host's own cell in our DFT code (4 atoms): 9 s on 8 vCPUs (AMD EPYC).", "HSE06 relaxation, with a search for lower states, in our DFT code, 8 runs (48 atoms): 237 to 2,979 s each on 8 vCPUs (AMD EPYC, Intel Xeon).", "DD-RSH-CAM single point, with a search for lower states, in our DFT code (48 atoms): 21 s on one H200.", "DD-RSH-CAM relaxation, with a search for lower states, in our DFT code (48 atoms): 13 s on one H100.", "DD-RSH-CAM band edges of the host in our DFT code, 2 runs (4 atoms): 5 to 10 s each on 16 vCPUs (AMD EPYC).", "DD-RSH-CAM relaxation of the host's own cell in our DFT code (4 atoms): 11 s on 8 vCPUs (AMD EPYC).", "DD-RSH-CAM relaxation, with a search for lower states, in our DFT code, 8 runs (48 atoms): 321 to 3,196 s each on 8 vCPUs (AMD EPYC, Intel Xeon).", "HSE06 single point, with a search for lower states, in our DFT code (48 atoms): 59 s on 8 vCPUs (AMD EPYC).", "DD-RSH-CAM single point, with a search for lower states, in our DFT code (48 atoms): 108 s on 8 vCPUs (AMD EPYC).", "HSE06 single point of a reference in our DFT code, 2 runs (1 to 4 atoms): 9 to 31 s each on 8 vCPUs (AMD EPYC).", "r²SCAN single point, with a search for lower states, in our DFT code, 4 runs (48 atoms): 42 to 247 s each on 8 vCPUs (AMD EPYC, Intel Xeon).", "r²SCAN single point of a reference in our DFT code, 2 runs (1 to 4 atoms): 3 to 5 s each on 8 vCPUs (AMD EPYC)."]}